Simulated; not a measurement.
{"formula": "SrVMoO6", "space_group": "P1", "property": "electric field gradients and quadrupole couplings", "method": {"name": "r²SCAN+U (U = 1 eV on V and 2.7 eV on Mo)", "program": "dft", "known_error": "In our tests on 74 crystals, none a known magnet or with a U, 83 quadrupole couplings lay typically 10% from the measured ones, but small ones can be far off, and in four salts with nearly degenerate d orbitals Fe's Mössbauer splittings were mostly 1.6 to 3 times too large."}, "notes": ["The gradients are for atoms at rest. Vzz is the tensor's principal value of largest size. A coupling is the size of eQVzz/h, for the isotope's tabulated quadrupole moment Q (Stone, IAEA, INDC(NDS)-0833, 2021). A site's number counts its element's sites in the structure's order.", "The gradients are those of the magnetic state, whose order, uneven filling of the orbitals or slight distortion can give a site a gradient or an asymmetry that the structure's symmetry forbids. Where it makes a site's atoms differ, the largest is given. An NQR line leaves out the hyperfine field of that order, which would split it.", "The remaining notes are on the crystal's structure and ground state.", "r²SCAN+U can choose the wrong magnetic order, or give one to a crystal that really has none.", "A U can give moments to a compound with one d electron that really has none, as it does the metal SrVO₃, and VO₂, whose ions really pair."], "caution": "Some of these results are doubtful; see the notes after them.", "values": {"sites": {"Sr": {"Vzz_1e21_V_per_m2": 3.26, "asymmetry": 0.86, "isotope": "87Sr", "quadrupole_coupling_size_MHz": 24.0, "highest_NQR_line_MHz": 3.76}, "V": {"Vzz_1e21_V_per_m2": 5.46, "asymmetry": 0.03, "Vzz_axis": "towards a neighbouring O", "isotope": "51V", "quadrupole_coupling_size_MHz": 6.87, "highest_NQR_line_MHz": 1.47}, "Mo": {"Vzz_1e21_V_per_m2": 11.8, "asymmetry": 0.57, "isotope": "95Mo", "quadrupole_coupling_size_MHz": 6.25, "highest_NQR_line_MHz": 1.78}, "O1": {"Vzz_1e21_V_per_m2": -1.49, "asymmetry": 0.81, "isotope": "17O", "quadrupole_coupling_size_MHz": 0.921, "highest_NQR_line_MHz": 0.251}, "O2": {"Vzz_1e21_V_per_m2": -1.19, "asymmetry": 0.6, "isotope": "17O", "quadrupole_coupling_size_MHz": 0.735, "highest_NQR_line_MHz": 0.208}, "O3": {"Vzz_1e21_V_per_m2": -1.15, "asymmetry": 0.94, "isotope": "17O", "quadrupole_coupling_size_MHz": 0.715, "highest_NQR_line_MHz": 0.191}, "O4": {"Vzz_1e21_V_per_m2": -4.21, "asymmetry": 0.81, "isotope": "17O", "quadrupole_coupling_size_MHz": 2.61, "highest_NQR_line_MHz": 0.711}, "O5": {"Vzz_1e21_V_per_m2": -1.48, "asymmetry": 0.77, "isotope": "17O", "quadrupole_coupling_size_MHz": 0.915, "highest_NQR_line_MHz": 0.252}, "O6": {"Vzz_1e21_V_per_m2": 2.19, "asymmetry": 0.34, "isotope": "17O", "quadrupole_coupling_size_MHz": 1.36, "highest_NQR_line_MHz": 0.398}}}, "structure": {"cell": {"a": 5.067, "b": 5.121, "c": 5.338, "alpha": 90.75, "beta": 91.43, "gamma": 118.07}, "sites": [["Sr", "1a", 0, 0, 0], ["V", "1a", 0.3291, 0.6701, 0.4457], ["Mo", "1a", 0.6563, 0.317, 0.5235], ["O", "1a", 0.0035, 0.3673, 0.678], ["O", "1a", 0.0034, 0.6081, 0.284], ["O", "1a", 0.3802, 0.0017, 0.6888], ["O", "1a", 0.4078, 0.3837, 0.2757], ["O", "1a", 0.6221, 0.6167, 0.6872], ["O", "1a", 0.6173, -0.0036, 0.2845]], "relaxed_in": "r²SCAN+U (U = 1 eV on V and 2.7 eV on Mo)", "starting_structure": "a calculated one from the Alexandria database"}, "ground_state": {"method": "r²SCAN+U", "program": "dft", "energy_above_hull_meV_per_atom": 94, "magnetic_order": "ferromagnetic", "kind_of_order_is_decided_in_this_method": false}, "notes_on_the_results": {"notes": ["By Löwdin's projections, V's d orbitals hold 3.19 electrons, and dxy + dx²−y² − (dxz + dyz)/2 − dz² is +0.54, with z along the axis of Vzz. These counts move charge from anions to cations, so they compare only between sites with like neighbours, and to about 0.03 electron. A positive imbalance makes Vzz more positive, but uneven p orbitals, which aren't counted, often outweigh it.", "Where the asymmetry is near 1, Vzz's sign and axis say little.", "The remaining notes are on the crystal's structure and ground state.", "The magnetic order is undecided, since the lowest states are too close to rank with confidence.", "The electrons with a U may settle in several states, and this is the lowest that a search found in this cell."]}, "run_times": {"this_property": ["r²SCAN+U single point with electric field gradients (9 atoms, 384 k-points, spin-polarised): 39 s on 16 vCPUs (AMD EPYC).", "r²SCAN+U single point (9 atoms, 384 k-points, spin-polarised): 53 s on 16 vCPUs (AMD EPYC).", "Together these used 25 vCPU-minutes."]}}